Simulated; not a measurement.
{"formula": "YMg2P2", "space_group": "P-3m1", "property": "optical response and colour of a metal", "method": {"name": "r²SCAN", "program": "dft", "known_error": "In our tests on 21 metals, its reflectance near 633 nm missed the measured one by 4 percentage points in the median, but by 19 to 28 in copper, TiN and AuAl₂, and in an earlier test by 38 in VN."}, "notes": ["The spectrum is that of independent particles, without local fields or spin–orbit coupling. The free electrons' damping isn't calculated, but taken as 0.1 eV. The transitions between bands are smeared by 0.1 eV, and their lifetimes, which would smooth peaks and dips, are left out.", "A reflectance is a flat surface's at normal incidence, and the colour is that of its mirror reflection in daylight. They and ε are means over polarisations. The film is free-standing and has that mean ε, and the sunlight is AM1.5G. The sphere is far smaller than the wavelength, and a value for a range is a mean over photon energy. The dip is the lowest clear local minimum from 390 to 750 nm, and its place is only rough.", "The lowest plasmon is taken as the first energy at which ε₁ rises through zero with an ε₂ under 2, or under 5 if that zero is sharp. The strongest peak of energy loss can lie far higher. Over 8 eV ε₁ often grazes zero, so the plasmon can be many eV wide, and another zero could have counted. Its energy hasn't been tested against measurement."], "values": {"unscreened_plasma_energy_of_free_electrons_eV": 3.94, "least_unscreened_plasma_energy_over_polarisations_eV": 0.77, "polarisation_of_plasmon_and_onset": "across c", "lowest_plasmon_eV": 15.52, "interband_onset_eV": 0.76, "reflectance_percent": {"450 nm": 31, "550 nm": 20, "633 nm": 16, "650 nm": 16}, "permittivity_at_633_nm": {"ε1": 4.5, "ε2": 2.6}, "dip_in_reflectance": {"wavelength_nm": 680, "reflectance_percent": 15}, "interband_ε2": {"0.5 eV": 0.09, "0.75 eV": 0.94, "1 eV": 2.5, "1.25 eV": 7.0, "1.5 eV": 5.6, "2 eV": 2.4, "3 eV": 8.9, "5 eV": 12}, "colour_CIELAB": {"L*": 52, "a*": 1, "b*": -17, "C*": 17}, "sunlight_absorbed_by_an_opaque_piece_percent": 60, "daylight_through_a_10_nm_film_percent": 71, "width_of_hyperbolic_range_eV": 0.98, "absorption_of_a_small_sphere_in_water_um2_per_um3": {"400 to 700 nm": 7.3, "700 to 1350 nm": 19}, "mean_interband_ε2_from_800_to_2500_nm": 3.5}, "structure": {"cell": {"a": 4.178, "c": 6.769}, "sites": [["Y", "1a", 0, 0, 0], ["Mg", "2d", "1/3", "2/3", 0.3611], ["P", "2d", "1/3", "2/3", 0.752]], "relaxed_in": "r²SCAN", "starting_structure": "a calculated one from the Alexandria database"}, "ground_state": {"method": "r²SCAN", "program": "dft", "energy_above_hull_meV_per_atom": 77, "magnetic_order": "none"}, "notes_on_the_results": {"notes": ["The free electrons' plasma energy is 3.94 eV (4.8 across c and 0.8 along c). The plasmon is given for light polarised across c, where the crystal conducts best. That polarisation's ε₁ first rises through zero at 1.69 eV, but with an ε₂ of 2.2 that is too damped to count as a plasmon. With such a loss a zero counts only if its width is under a fifth of its energy, and this one's width is 0.37 eV. The lowest zero that is sharp, or has little loss, is the plasmon at 15.52 eV.", "Up to 8 eV, the mean ε₂ of the transitions between bands has local peaks of 8.7 at 1.4 eV, 9.8 at 3.1 eV and 13 at 5.2 eV. For light polarised across c, the ε₂ of the transitions between bands first reaches 1 at 0.76 eV. A clear window, in which it stays under 1 just above the plasmon, is looked for only where the plasmon lies under 5 eV.", "At 633 nm, by axis, ε is 2.5 + 1.9i across c and 8.6 + 4.0i along c. Depending on the polarisation, it reflects 11% across c and 27% along c, a contrast of 16 points.", "Between 0.5 and 5 eV, a small sphere of it in water absorbs with its most prominent peak at 1.51 eV, where its cross-section for each volume is 35 μm² per μm³ and ε is −2.3 + 3.0i for the polarisation that absorbs most. The sphere's plasmon needs ε₁ near −3.5 and a small ε₂.", "From 0.3 eV, the lowest energy that is looked at, to 1.28 eV the crystal is hyperbolic: ε₁ is negative for one polarisation and positive for another, and in both larger in size than ε₂. The loss matters least at 0.66 eV, where ε is −42 + 8.4i across c and 15 + 0.58i along c. Its upper end is set by the positive ε₁, and just beyond it ε is 17 + 18i along c."]}, "run_times": {"this_property": ["r²SCAN single point with independent-particle optics (5 atoms, 756 k-points, 56 bands, k·p interpolation between the k-points): 34 s on 4 vCPUs (AMD EPYC)."]}}